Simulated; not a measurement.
{"formula": "Fe12NiGe3", "space_group": "Pm-3m", "property": "Bader charges", "method": {"name": "r²SCAN, with Bader's analysis of the density", "program": "our DFT code", "known_error": "In our tests on over 100 crystals, our DFT code's and VASP's mean charges of an element differed by 0.01 e in the median, and by about 0.3 e at most, in perchlorates, where our DFT code's match a calculation with all the electrons."}, "notes": ["A Bader charge is not an oxidation state: in a salt it's usually smaller, and in an alloy it also counts how the atoms share the space.", "Our own script averages the atoms' charges, and gives any maximum of the density on a bond between two like atoms of a non-metal or metalloid to those atoms.", "Electrons between the atoms, as in an electride, count as an atom's unless the density has a maximum there.", "The remaining notes are on the crystal's structure and ground state.", "r²SCAN puts the magnetic metals Cr, Fe and Co too low in energy beside many of their compounds, so one that has been made can seem unstable, most of all where that element is among its competing phases.", "r²SCAN can give a metal moments that are too large, or that the real one lacks, and can choose the wrong order."], "structure": {"cell": {"a": 5.767}, "sites": [["Fe", "1a", 0, 0, 0], ["Fe", "3d", 0.5, 0, 0], ["Fe", "8g", 0.2473, 0.2473, 0.2473], ["Ni", "1b", 0.5, 0.5, 0.5], ["Ge", "3c", 0, 0.5, 0.5]], "relaxed_in": "r²SCAN", "starting_structure": "a calculated one, made by putting other elements into a structure from the Materials Project or the Crystallography Open Database and relaxing it with the learned potential PET-OMat"}, "values": {"mean_charges_e": {"Fe": 0.11, "Ni": -0.25, "Ge": -0.38}, "mean_basin_volumes_Å3": {"Fe": 11.3, "Ni": 11.9, "Ge": 14.6}}, "ground_state": {"method": "r²SCAN", "program": "our DFT code", "energy_above_hull_meV_per_atom": 71, "magnetic_order": "ferromagnetic"}, "run_times": {"this_property": ["Our DFT code, r²SCAN single point with Bader charges (16 atoms, 500 k-points, spin-polarised): 49 s on 16 vCPUs (Intel Xeon)."]}}